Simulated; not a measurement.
{"material": "amorphous SiO₂/largely crystalline HfO₂ with an oxide layer of 75% Dy and 25% Ce", "family": "dipole layers between amorphous silica and largely crystalline hafnia", "design": {"dopant": "Ce", "codopant": "Dy", "share": 75}, "added_cations_1e14_per_cm2": {"Ce": 1.81, "Dy": 5.44}, "method": "Learned potentials made this structure. NEP89 quenched the two films, and PET-MAD relaxed them, and then, with every mass set to 25 u, melted the middle of the stack at 5000 K, held it at 3200 K for 4.5 ps, cooled it to 1400 K in 9 ps and then to 100 K, and relaxed it. r²SCAN in our DFT code at 500 eV (PAW, Γ point, dipole correction) then relaxed it for up to 12 steps, towards 0.12 eV/Å. Atoms tagged 0 stayed where the potentials put them, and those tagged 2 moved as one body. The undoped stacks' and crystalline oxides' values were calculated beforehand in our DFT code, with the same PAW files. A threshold shift is the vacuum step of a blank, which is the same stack with a layer of HfO₂, less this stack's. The learned potential is poor for open 4f shells, so it melted Y in place of Dy, and only the DFT relaxation tells the two apart. There Dy is trivalent, with its 4f electrons held in the core, so their levels are left out of the gap.", "check_against_measurements": "This method missed its check: for six elements, differences between mean shifts were 0.32 V off, where 0.25 was allowed and predicting no change gives 0.44. That supports a large change's direction, and not its size. The other quantities are unchecked. No measured shift was compared for Ce. Measured with Dy alone, in other stacks: about −0.25 V from a 1 nm cap, of which an unknown share reached the interface (Van Elshocht et al., Journal of Vacuum Science and Technology B 27, 209, 2009).", "limits": "There is no silicon channel, gate metal or fixed charge, and the layer was put at the interface by hand. The potentials have no explicit long-range electrostatics. PET-MAD's energies favour large dipoles more than r²SCAN's do, so it probably exaggerates differences between layers. The slab's free faces can set its gap. The melt's height is fixed by an assumed volume for each oxide, which the added thickness mostly repeats.", "note": "This is one small glass. Its step scatters from glass to glass by 0.6 to 1.2 V, depending on the layer, so only the mean of many is a prediction. A state's shares are as our DFT code divides it among the atoms, and another division would give other shares.", "caution": "Some of these results are doubtful; see the notes after them.", "zero_of_the_shifts": "The blank only adds HfO₂ to HfO₂, which should shift nothing, yet its vacuum step lies 0.26 ± 0.05 V from that of the stack with no layer, for an unknown cause. So the zero of these shifts is unsure by about that much, and those from the blank were mostly more negative than the measured ones.", "threshold_shift_of_all_cells_V": {"mean": -0.515, "standard_error": 0.065, "cells": 123, "mean_from_the_stack_with_no_layer": -0.246}, "r2SCAN": {"vacuum_step_hafnia_less_silica_eV": -1.58, "slab_gap_eV": 2.036, "highest_filled_state_shares": {"Si": 0.0, "O": 0.93, "Hf": 0.04, "Dy": 0.0, "Ce": 0.02}, "lowest_empty_state_shares": {"Si": 0.0, "O": 0.04, "Hf": 0.0, "Dy": 0.0, "Ce": 0.96}, "threshold_shift_V": -0.046, "largest_force_left_eV_per_angstrom": 0.084, "dopants": {"Ce": {"effective_coordination_number": 5.91, "oxygen_bond_angstrom": 2.296, "share_of_its_oxygens_on_Si": 0.21, "share_of_its_oxygens_on_Hf": 0.64}, "Dy": {"effective_coordination_number": 4.72, "oxygen_bond_angstrom": 2.216, "share_of_its_oxygens_on_Si": 0.5, "share_of_its_oxygens_on_Hf": 0.5}}, "Si_O_Si_bridges": 40, "oxygens_on_one_Si": 16, "O_O_bonds": 0}, "structure_from_the_learned_potentials": {"cell_angstrom": [10.5, 10.5, 29.0], "elements": "Si Si O O Si O O Si O Si Si Si O O O O Si Si O O O O Si O O O O O Si O Si O O O O O Si O Si O Si O O O O O O O O O Si O Si Si Si Si O Si O O O O O Si Si O O O O O O Si O O O O O O Hf O O O O O Hf O O Hf O Hf O O Hf O O O Hf Hf O Hf Hf O O Hf O O O O Hf Hf O Hf Hf Hf O O O O Hf O O O O O O O Hf O Hf Hf O O Hf O O O O Hf Hf Hf O Hf O O O O O Dy O O O Dy Ce O O O Dy Dy O O Ce Dy O O Dy", "tags": "100111101110010111010010101001011010100111000111111010001110000100111010112212212112222221111121121222211212222121211112221111112122212121211122111111111111111111111", "positions_angstrom": [[1.202, 6.322, 15.657], [10.06, 7.42, 6.103], [2.42, 7.739, 7.242], [5.571, 6.795, 10.253], [1.465, 9.824, 13.601], [0.637, 3.419, 9.233], [8.755, 3.344, 9.96], [6.4, 3.985, 6.65], [5.617, 9.594, 9.907], [2.467, 1.523, 11.71], [8.607, 1.002, 11.664], [7.18, 6.887, 5.797], [9.618, 8.591, 7.155], [4.651, 8.55, 12.022], [2.889, 2.609, 8.166], [0.521, 9.431, 9.62], [10.308, 3.324, 10.604], [7.71, 4.448, 9.478], [6.654, 5.325, 5.707], [10.472, 4.836, 11.278], [2.307, 5.9, 5.446], [6.117, 7.909, 5.066], [5.078, 5.31, 10.723], [0.992, 3.598, 6.64], [4.086, 4.462, 9.766], [8.722, 7.001, 5.237], [9.975, 7.488, 11.068], [6.251, 1.048, 8.213], [8.091, 9.01, 7.52], [6.427, 4.351, 10.552], [3.432, 8.661, 8.092], [1.731, 0.887, 13.098], [1.733, 2.966, 11.541], [0.709, 1.144, 8.087], [8.571, 5.849, 12.64], [4.889, 4.062, 7.219], [9.329, 6.032, 11.215], [2.571, 5.163, 7.92], [4.986, 8.916, 5.691], [7.248, 7.956, 16.318], [1.523, 0.078, 9.03], [1.148, 9.009, 12.221], [0.806, 8.001, 5.199], [0.138, 6.085, 6.864], [6.625, 2.439, 6.068], [4.29, 5.421, 12.151], [7.331, 1.039, 10.632], [0.02, 3.914, 13.986], [9.952, 1.945, 11.467], [8.411, 5.867, 9.878], [6.21, 6.753, 15.92], [2.778, 10.134, 8.084], [10.463, 9.015, 11.096], [1.266, 2.675, 7.974], [3.678, 4.028, 8.286], [6.469, 0.862, 6.589], [2.131, 0.691, 10.384], [4.891, 8.276, 10.492], [9.262, 10.0, 11.603], [7.447, 4.266, 7.849], [7.717, 10.283, 6.532], [4.834, 8.659, 7.298], [3.55, 8.438, 5.005], [6.764, 0.1, 9.446], [1.484, 5.181, 6.694], [7.299, 7.582, 7.282], [4.054, 1.567, 11.933], [7.971, 9.601, 9.001], [4.884, 7.436, 15.265], [5.354, 0.035, 5.664], [3.524, 8.138, 9.606], [2.321, 7.546, 5.627], [5.205, 4.404, 19.722], [0.206, 3.199, 18.932], [3.706, 4.366, 23.944], [6.151, 7.861, 23.992], [7.932, 0.818, 20.391], [6.47, 6.109, 22.18], [7.587, 0.861, 22.46], [3.775, 3.361, 14.096], [3.75, 6.106, 21.984], [0.246, 5.978, 18.72], [2.616, 7.791, 20.387], [9.004, 9.608, 21.983], [7.588, 4.36, 22.466], [8.958, 7.861, 23.941], [3.704, 0.862, 23.935], [2.339, 7.858, 22.462], [6.146, 0.856, 23.985], [8.906, 5.145, 14.451], [5.098, 0.954, 19.652], [1.549, 4.897, 16.387], [9.206, 9.676, 19.819], [7.896, 2.778, 18.19], [8.952, 0.863, 23.936], [8.542, 0.63, 15.923], [1.354, 7.798, 18.724], [10.252, 6.108, 23.569], [5.198, 7.769, 19.934], [2.339, 4.36, 22.466], [5.004, 9.607, 23.563], [6.469, 2.611, 22.178], [1.224, 9.609, 22.182], [6.716, 4.506, 18.425], [0.094, 9.362, 17.974], [6.15, 4.356, 23.995], [1.65, 7.63, 16.541], [8.998, 2.614, 21.984], [5.001, 6.107, 23.571], [2.336, 0.861, 22.464], [3.749, 2.617, 21.985], [9.165, 6.29, 19.93], [7.591, 7.858, 22.465], [3.969, 2.518, 19.914], [1.22, 6.108, 22.175], [10.345, 0.827, 19.703], [10.056, 6.503, 15.42], [7.829, 7.882, 20.308], [9.047, 2.452, 19.841], [8.956, 4.366, 23.941], [3.752, 9.606, 21.979], [1.219, 2.609, 22.174], [2.63, 0.95, 20.267], [5.168, 9.257, 17.937], [2.607, 4.395, 20.322], [2.834, 6.224, 18.396], [1.607, 4.488, 18.387], [10.372, 7.987, 20.144], [10.251, 9.608, 23.571], [3.997, 6.144, 19.957], [0.901, 7.857, 23.991], [0.895, 0.861, 23.993], [5.001, 2.609, 23.57], [7.957, 1.48, 13.06], [0.899, 4.357, 23.992], [8.077, 4.379, 20.263], [3.708, 7.86, 23.934], [4.152, 9.676, 19.761], [10.25, 2.61, 23.568], [6.685, 7.997, 18.436], [5.68, 1.574, 15.113], [7.215, 2.072, 16.317], [6.475, 9.608, 22.172], [8.998, 6.111, 21.983], [0.166, 9.928, 14.583], [2.764, 9.147, 14.269], [8.274, 3.306, 15.24], [3.548, 9.082, 16.4], [7.942, 6.174, 18.376], [2.957, 0.656, 16.51], [1.951, 6.288, 14.195], [3.893, 2.563, 16.069], [1.375, 0.953, 18.078], [7.004, 5.666, 15.048], [2.95, 2.864, 18.162], [5.713, 6.208, 17.423], [5.575, 2.346, 13.085], [3.794, 7.324, 13.426], [5.711, 3.365, 17.085], [2.634, 9.433, 18.448], [10.026, 1.796, 14.543], [9.223, 9.092, 16.256], [0.574, 1.928, 16.271], [8.049, 9.44, 18.221], [2.134, 4.338, 13.122]]}, "structure_after_r2SCAN": {"cell_angstrom": [10.5, 10.5, 29.0], "elements": "Si Si O O Si O O Si O Si Si Si O O O O Si Si O O O O Si O O O O O Si O Si O O O O O Si O Si O Si O O O O O O O O O Si O Si Si Si Si O Si O O O O O Si Si O O O O O O Si O O O O O O Hf O O O O O Hf O O Hf O Hf O O Hf O O O Hf Hf O Hf Hf O O Hf O O O O Hf Hf O Hf Hf Hf O O O O Hf O O O O O O O Hf O Hf Hf O O Hf O O O O Hf Hf Hf O Hf O O O O O Dy O O O Dy Ce O O O Dy Dy O O Ce Dy O O Dy", "tags": "100111101110010111010010101001011010100111000111111010001110000100111010112212212112222221111121121222211212222121211112221111112122212121211122111111111111111111111", "positions_angstrom": [[1.527, 6.446, 15.643], [10.06, 7.42, 6.103], [2.42, 7.739, 7.242], [5.599, 6.797, 10.157], [1.706, 9.82, 13.574], [0.652, 3.434, 9.236], [8.661, 3.297, 9.879], [6.4, 3.985, 6.65], [5.632, 9.595, 9.838], [2.732, 1.503, 11.703], [8.742, 0.962, 11.64], [7.18, 6.887, 5.797], [9.618, 8.591, 7.155], [4.795, 8.548, 11.982], [2.889, 2.609, 8.166], [0.6, 9.459, 9.658], [10.173, 3.338, 10.482], [7.674, 4.486, 9.465], [6.654, 5.325, 5.707], [10.425, 4.76, 11.241], [2.307, 5.9, 5.446], [6.117, 7.909, 5.066], [5.088, 5.342, 10.687], [0.992, 3.598, 6.64], [4.101, 4.47, 9.757], [8.722, 7.001, 5.237], [10.103, 7.462, 11.035], [6.251, 1.048, 8.213], [8.091, 9.01, 7.52], [6.43, 4.377, 10.553], [3.432, 8.661, 8.092], [1.919, 0.874, 13.053], [2.171, 2.994, 11.616], [0.709, 1.144, 8.087], [8.713, 5.926, 12.695], [4.889, 4.062, 7.219], [9.389, 6.041, 11.223], [2.571, 5.163, 7.92], [4.986, 8.916, 5.691], [7.602, 8.126, 16.323], [1.572, 0.118, 9.054], [1.299, 8.964, 12.24], [0.806, 8.001, 5.199], [0.138, 6.085, 6.864], [6.625, 2.439, 6.068], [4.339, 5.518, 12.12], [7.409, 0.974, 10.666], [0.313, 3.996, 13.978], [10.057, 1.94, 11.336], [8.432, 5.862, 9.908], [6.566, 6.91, 15.984], [2.778, 10.134, 8.084], [10.603, 8.987, 11.129], [1.266, 2.675, 7.974], [3.678, 4.028, 8.286], [6.469, 0.862, 6.589], [2.25, 0.739, 10.369], [4.929, 8.278, 10.443], [9.405, 9.973, 11.665], [7.447, 4.266, 7.849], [7.717, 10.283, 6.532], [4.834, 8.659, 7.298], [3.55, 8.438, 5.005], [6.794, 0.101, 9.442], [1.484, 5.181, 6.694], [7.299, 7.582, 7.282], [4.314, 1.339, 11.951], [8.005, 9.608, 8.998], [5.244, 7.559, 15.291], [5.354, 0.035, 5.664], [3.534, 8.142, 9.607], [2.321, 7.546, 5.627], [5.671, 4.607, 19.706], [0.66, 3.392, 18.869], [4.216, 4.606, 23.899], [6.662, 8.1, 23.947], [8.398, 1.056, 20.339], [6.982, 6.348, 22.135], [8.098, 1.1, 22.415], [4.168, 3.383, 14.02], [4.261, 6.345, 21.939], [0.691, 6.168, 18.728], [3.08, 8.026, 20.334], [9.515, 9.848, 21.938], [8.099, 4.599, 22.421], [9.469, 8.1, 23.896], [4.215, 1.101, 23.89], [2.85, 8.097, 22.417], [6.657, 1.096, 23.94], [9.212, 5.215, 14.474], [5.552, 1.18, 19.547], [1.972, 5.045, 16.371], [9.646, 9.899, 19.761], [8.353, 2.986, 18.141], [9.463, 1.102, 23.891], [8.887, 0.744, 15.878], [1.775, 8.006, 18.694], [10.763, 6.348, 23.524], [5.648, 8.025, 19.946], [2.85, 4.599, 22.421], [5.515, 9.846, 23.518], [6.98, 2.85, 22.133], [1.735, 9.849, 22.137], [7.162, 4.701, 18.39], [0.484, 9.573, 17.943], [6.661, 4.595, 23.95], [1.975, 7.774, 16.506], [9.509, 2.853, 21.939], [5.512, 6.347, 23.526], [2.847, 1.1, 22.419], [4.26, 2.856, 21.94], [9.597, 6.517, 19.884], [8.102, 8.098, 22.42], [4.435, 2.74, 19.859], [1.731, 6.348, 22.13], [10.801, 1.047, 19.664], [10.375, 6.557, 15.452], [8.286, 8.122, 20.27], [9.51, 2.681, 19.799], [9.467, 4.606, 23.896], [4.263, 9.846, 21.934], [1.73, 2.849, 22.129], [3.115, 1.157, 20.227], [5.545, 9.447, 17.892], [3.082, 4.634, 20.274], [3.271, 6.457, 18.354], [2.059, 4.695, 18.372], [10.815, 8.211, 20.107], [10.762, 9.847, 23.526], [4.471, 6.38, 19.891], [1.412, 8.096, 23.946], [1.406, 1.1, 23.948], [5.512, 2.848, 23.525], [8.155, 1.503, 13.035], [1.41, 4.596, 23.947], [8.547, 4.605, 20.217], [4.219, 8.099, 23.889], [4.558, 9.915, 19.705], [10.761, 2.849, 23.523], [7.092, 8.229, 18.44], [6.026, 1.638, 15.173], [7.58, 2.18, 16.346], [6.986, 9.847, 22.127], [9.509, 6.35, 21.938], [0.444, 9.963, 14.588], [3.041, 9.208, 14.238], [8.58, 3.369, 15.179], [3.913, 9.26, 16.357], [8.364, 6.4, 18.34], [3.356, 0.844, 16.451], [2.216, 6.394, 14.161], [4.313, 2.744, 16.056], [1.779, 1.15, 18.015], [7.36, 5.756, 15.212], [3.369, 3.05, 18.126], [6.072, 6.416, 17.509], [5.844, 2.186, 13.066], [4.089, 7.363, 13.491], [6.12, 3.538, 17.087], [3.03, 9.646, 18.387], [10.332, 1.862, 14.477], [9.591, 9.215, 16.249], [0.908, 2.025, 16.194], [8.434, 9.679, 18.191], [2.482, 4.379, 13.13]]}, "notes_on_the_results": {"known_limit": "Where our DFT code holds a lanthanide's 4f shell in the core, it uses pslibrary's PAW files with an added f projector. That projector was set by agreement with VASP, so a repeat in VASP isn't wholly independent. "}, "run_times": ["melt and quench of 2 cells with the learned potential PET-MAD, 64 runs (165 atoms): 2,135 to 6,013 s each on 4 vCPUs (AMD EPYC, Intel Xeon).", "r²SCAN relaxation in our DFT code, 128 runs (165 atoms): 300 to 4,334 s each on 16 vCPUs (AMD EPYC, Intel Xeon).", "HSE06 single point in our DFT code, 4 runs (165 atoms): 596 to 1,143 s each on 16 vCPUs (AMD EPYC, Intel Xeon)."]}